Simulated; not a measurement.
{"formula": "V4Cr3", "space_group": "Cm", "property": "electric field gradients and quadrupole couplings", "method": {"name": "r²SCAN", "program": "dft", "known_error": "In our tests on 74 crystals, none a known magnet or with a U, 83 quadrupole couplings lay typically 10% from the measured ones, but small ones can be far off, and in four salts with nearly degenerate d orbitals Fe's Mössbauer splittings were mostly 1.6 to 3 times too large."}, "notes": ["The gradients are for atoms at rest. Vzz is the tensor's principal value of largest size. A coupling is the size of eQVzz/h, for the isotope's tabulated quadrupole moment Q (Stone, IAEA, INDC(NDS)-0833, 2021). A site's number counts its element's sites in the structure's order.", "The gradients are those of the magnetic state, whose order, uneven filling of the orbitals or slight distortion can give a site a gradient or an asymmetry that the structure's symmetry forbids. Where it makes a site's atoms differ, the largest is given. An NQR line leaves out the hyperfine field of that order, which would split it.", "The remaining notes are on the crystal's structure and ground state.", "r²SCAN puts the magnetic metals Cr, Fe and Co too low in energy beside many of their compounds, so one that has been made can seem unstable, most of all where that element is among its competing phases.", "r²SCAN can give a metal moments that are too large, or that the real one lacks, and can choose the wrong order."], "caution": "Some of these results are doubtful; see the notes after them.", "structure": {"cell": {"a": 9.279, "b": 2.93, "c": 6.598, "beta": 98.26}, "sites": [["V", "2a", 0, 0, 0], ["V", "2a", 0.1389, 0, 0.4288], ["V", "2a", 0.28, 0, 0.848], ["V", "2a", 0.7199, 0, 0.1436], ["Cr", "2a", 0.4273, 0, 0.2858], ["Cr", "2a", 0.5672, 0, 0.7114], ["Cr", "2a", 0.8582, 0, 0.5683]], "relaxed_in": "r²SCAN", "starting_structure": "a calculated one from the Alexandria database"}, "values": {"sites": {"V1": {"Vzz_1e21_V_per_m2": -0.84, "asymmetry": 0.82, "Vzz_axis": "at 39° to its shortest bond (to Cr)", "isotope": "51V", "quadrupole_coupling_size_MHz": 1.06, "highest_NQR_line_MHz": 0.21}, "V2": {"Vzz_1e21_V_per_m2": -0.34, "asymmetry": 0.85, "Vzz_axis": "at 51° to its shortest bond (to Cr)", "isotope": "51V", "quadrupole_coupling_size_MHz": 0.429, "highest_NQR_line_MHz": 0.085}, "V3": {"Vzz_1e21_V_per_m2": -0.34, "asymmetry": 0.98, "isotope": "51V", "quadrupole_coupling_size_MHz": 0.426, "highest_NQR_line_MHz": 0.082}, "V4": {"Vzz_1e21_V_per_m2": 0.66, "asymmetry": 0.19, "Vzz_axis": "at 81° to its shortest bond (to Cr)", "isotope": "51V", "quadrupole_coupling_size_MHz": 0.831, "highest_NQR_line_MHz": 0.177}, "Cr1": {"Vzz_1e21_V_per_m2": 0.39, "asymmetry": 0.88, "isotope": "53Cr", "quadrupole_coupling_size_MHz": 1.4, "highest_NQR_line_MHz": 0.786}, "Cr2": {"Vzz_1e21_V_per_m2": 0.39, "asymmetry": 0.28, "isotope": "53Cr", "quadrupole_coupling_size_MHz": 1.41, "highest_NQR_line_MHz": 0.714}, "Cr3": {"Vzz_1e21_V_per_m2": 0.59, "asymmetry": 0.86, "isotope": "53Cr", "quadrupole_coupling_size_MHz": 2.15, "highest_NQR_line_MHz": 1.2}}}, "ground_state": {"method": "r²SCAN", "program": "dft", "energy_above_hull_meV_per_atom": 42, "magnetic_order": "antiferromagnetic"}, "notes_on_the_results": {"notes": ["At V2, a coarser mesh of k-points changes the gradient by 10%.", "At V3, a coarser mesh of k-points changes the gradient by 9%.", "By Löwdin's projections, V1's d orbitals hold 3.97 electrons, and dxy + dx²−y² − (dxz + dyz)/2 − dz² is +0.03, with z along the axis of Vzz; V2's d orbitals hold 3.95 electrons, and dxy + dx²−y² − (dxz + dyz)/2 − dz² is 0.00, with z along the axis of Vzz; V4's d orbitals hold 4.02 electrons, and dxy + dx²−y² − (dxz + dyz)/2 − dz² is +0.01, with z along the axis of Vzz. These counts move charge from anions to cations, so they compare only between sites with like neighbours, and to about 0.03 electron. A positive imbalance makes Vzz more positive, but uneven p orbitals, which aren't counted, often outweigh it.", "At Cr1, Cr2 and Cr3, a coarser mesh of k-points may change the gradient by up to a quarter, or by 0.04 × 10²¹ V/m² where it is small.", "Where the asymmetry is near 1, Vzz's sign and axis say little."]}, "run_times": {"this_property": ["r²SCAN single point with electric field gradients, 2 runs (14 atoms, spin-polarised): 1.9 min (480 k-points) and 3.4 min (1,080 k-points) on 16 vCPUs (AMD EPYC).", "r²SCAN single point (14 atoms, 576 k-points, spin-polarised): 2.2 min on 16 vCPUs (AMD EPYC).", "Together these used 2.0 vCPU-hours."]}}